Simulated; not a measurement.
{"formula": "Ca5Al2Bi6", "space_group": "Pbam", "property": "surface energy and work function", "of": {"face": "(1 0 0)", "termination": "Bi, with Ca (out of CaBi2) at 0.22 Å, Al at 1.62 Å, Ca at 1.98 Å, Bi at 2.44 Å, Ca at 3.65 Å, Bi at 3.75 Å, 2 Bi (out of CaBi2) at 3.97 Å and Ca at 4.29 Å beneath it as cut"}, "method": {"name": "r²SCAN+rVV10 on a slab", "program": "dft", "known_error": "In our r²SCAN tests, work functions were 0.2 eV too low on average and up to 0.7 (37 faces of 16 crystals), and five elements' mean surface energies within 21% of measurement; compounds' are untested."}, "notes": ["The surface stress is rough: in our test on one face of a metal, it went from 0.8 to 1.9 N/m with the mesh and the thickness.", "The cut isn't flat, but goes round some atoms.", "The cut breaks 15.1 Ca–Bi (3.17 to 3.39 Å) and 1.9 Ca–Ca (3.75 Å) bonds per nm², for the two new faces together.", "The slab is bare and stoichiometric. A learned potential (PET-OMat) chose its cut and starting positions, from which r²SCAN+rVV10 relaxed it. A reconstruction may have been missed, and no other thickness was tried.", "The values leave out spin–orbit coupling."], "values": {"surface_energy_J_per_m2": 0.67, "work_function_eV": 3.59, "tensile_surface_stress_averaged_over_directions_N_per_m": 0.4, "outer_atoms_move_out_from_slab_middle_A": {"Bi": -0.02}}, "structure": {"cell": {"a": 7.496, "b": 23.339, "c": 4.534}, "sites": [["Ca", "2a", 0, 0, 0], ["Ca", "4g", 0.0426, 0.4109, 0], ["Ca", "4g", 0.2344, 0.2457, 0], ["Al", "4h", 0.1867, 0.1215, 0.5], ["Bi", "4g", 0.0298, 0.8638, 0], ["Bi", "4h", 0.0076, 0.6883, 0.5], ["Bi", "4h", 0.2038, 0.5034, 0.5]], "relaxed_in": "r²SCAN+rVV10", "starting_structure": "a calculated one from the Materials Project", "slab": {"atoms": 52, "thickness_A": 15.0, "surface_cell": {"a": 4.53, "b": 23.34, "gamma": 90.0}}}, "ground_state": {"method": "r²SCAN+rVV10", "program": "dft", "energy_above_hull_meV_per_atom": 0, "magnetic_order": "none"}, "run_times": {"this_property": ["The learned potential PET-OMat, first guess at the structure, which DFT may not use (26 atoms): 8 s on 4 vCPUs (AMD EPYC).", "The learned potential PET-OMat, screening and relaxations of candidate slabs, 3 runs (at most 112 atoms): from 75 s (1 face) to 6.2 min (13 faces) on 16 vCPUs, summing to 9.7 min.", "r²SCAN+rVV10 relaxation in a fixed cell, 5 runs (cell with vacuum): from 59 s (26 atoms, 40 k-points, 5 steps) to 6.3 min (104 atoms, 8 k-points, 7 steps) on 16 vCPUs (AMD EPYC), summing to 16 min.", "r²SCAN+rVV10 single point, 10 runs: from 66 s (26 atoms, 324 k-points) to 4.7 min (104 atoms, 12 k-points, cell with vacuum) on 16 vCPUs, summing to 20 min.", "Together these used 12 vCPU-hours.", "These runs were for 5 cuts of its faces together."]}}